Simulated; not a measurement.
{"formula": "Sn4TeS3", "space_group": "Pmn2_1", "property": "effective masses", "method": {"name": "r²SCAN+rVV10 without spin–orbit coupling or phonons, as the bare bands' conductivity masses, averaged over each edge's carriers at 300 K", "program": "The DFT code and BoltzTraP2 26.3.1", "known_error": "In our tests against HSE06 with spin–orbit coupling, r²SCAN's mean masses were 8% off for the electrons of 12 semiconductors and 13% off for the holes of nine, which were mostly too light."}, "notes": ["A carrier's mass is the harmonic mean over directions.", "The distance to the next band is the least at one k-point, among the states within 0.1 eV of the edge.", "Spin–orbit coupling on its heavy atoms can change the masses markedly.", "Coordinates of k are in the reciprocal axes of the conventional cell.", "The remaining notes are on the crystal's structure and ground state.", "Without spin–orbit coupling, a narrow gap in r²SCAN+rVV10 of a compound of Sb, Te, Hg or Tl can be too wide as well as too narrow.", "With spin–orbit coupling a gap in r²SCAN+rVV10 is usually too narrow, so it needn't be nearer the real one than the gap without."], "caution": "The crystal's structure or ground state is in some doubt; see the notes after the results.", "structure": {"cell": {"a": 11.802, "b": 6.223, "c": 6.097}, "sites": [["Sn", "2a", 0, 0.2519, 0], ["Sn", "2a", 0, 0.6957, 0.4623], ["Sn", "4b", 0.236, 0.7351, 0.9475], ["Te", "2a", 0, 0.2023, 0.5082], ["S", "2a", 0, 0.6689, 0.0235], ["S", "4b", 0.2525, 0.3225, 0.013]], "relaxed_in": "r²SCAN+rVV10", "starting_structure": "a calculated one from the Alexandria database"}, "values": {"electron_mass_mₑ": 0.4, "electron_masses_by_direction_mₑ": {"along c": 0.32, "along b": 0.33, "along a": 0.71}, "electron_density_of_states_mass_mₑ": 1.2, "effective_density_of_conduction_states_at_300_K_per_cm3": 3.2e+19, "conduction_bottom_at": "near k = (0.25, 0.49, 0.48)", "distance_to_the_next_conduction_band_eV": 0.0, "hole_mass_mₑ": 0.25, "hole_masses_by_direction_mₑ": {"along c": 0.1, "along b": 0.52, "along a": 2.0}, "hole_density_of_states_mass_mₑ": 1.4, "effective_density_of_valence_states_at_300_K_per_cm3": 4.1e+19, "valence_top_at": "near k = (0.19, 0.43, 0.47)", "distance_to_the_next_valence_band_eV": 0.0}, "ground_state": {"method": "r²SCAN+rVV10", "program": "dft", "energy_above_hull_meV_per_atom": 88, "magnetic_order": "none"}, "notes_on_the_results": {"notes": ["The remaining notes are on the crystal's structure and ground state.", "The crystal's relaxation moved far from the starting structure."]}, "run_times": {"this_property": ["r²SCAN+rVV10 single point with band energies, 6 runs (16 atoms, 48 k-points): from 14 s (bands at 36 k-points) to 47 s (bands at 320 k-points) on 16 vCPUs (AMD EPYC), summing to 3.0 min.", "r²SCAN+rVV10 single point with band energies (16 atoms, 48 k-points, bands at 2 k-points): 22 s on 4 vCPUs (AMD EPYC).", "BoltzTraP2, band interpolation and Boltzmann transport (16 atoms, 9 bands, 625 irreducible k-points): 16 s on 4 vCPUs (AMD EPYC).", "Together these used 51 vCPU-minutes."]}}